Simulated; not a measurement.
{"property": "XPS core-level shifts at a defect", "host": "α-quartz SiO₂", "formula": "SiO2", "space_group": "P3_221", "defect": "Ga on a site of Si next to P on a site of Si", "symbol": "Ga_Si–P_Si(0)", "charge": 0, "series": ["Core-level shifts of Ga in α-quartz SiO₂", "Core-level shifts of P in α-quartz SiO₂", "Core-level shifts of the host's atoms around a guest on a site of Si next to P on a site of Si in α-quartz SiO₂"], "method": "Every value is calculated by DFT, and not measured, in the plane-wave PAW program VASP 6.6.1. The cell has 144 sites, on a lattice from r²SCAN in our DFT code, with one mean-value k-point, a cutoff of 410 eV, a finer grid for the density than usual and the PAW files Ga_d_GW, O, P_GW and Si_GW. The start is the lowest state of this charge in an earlier search of many sites, shapes and spins, in r²SCAN and HSE06. Its relaxation is in the meta-GGA r²SCAN, as a closed shell. That state's bonds, charges and core levels are used to choose at most three atoms, within 5.5 Å of the defect. On that structure, r²SCAN, the screened hybrid HSE06 and the GGA PBEsol give each one's binding energy as the difference of two total energies (ΔSCF), without and with a whole core hole. Its electron leaves the cell, the valence electrons relax, and the atoms and the other core electrons are held. The hole has no spin, and there is no spin–orbit coupling. Such an energy holds a constant of the PAW file, so only its shift is given, from a reference in the same supercell. Our own code aligns each cell with the perfect one by its far atoms' core levels, and takes out the potential of a charged defect's images, as Kumagai and Oba's point charges (Phys. Rev. B 89, 195205) in the crystal's calculated static permittivity. Bader charges are from critic2, with the smooth valence density summed in the whole density's basins, so they can differ from all-electron ones. The warm-ups start from neutral atoms' density, which in a charged cell draws a harmless warning from VASP's mixer (BRMIX).", "definitions": "A positive shift is to a higher binding energy. It's that between two peaks of one sample, with one Fermi level, in the limit of few defects. A defect that moves the Fermi level also moves all the peaks together, which isn't counted. A charged defect's own potential is counted, with no screening by free carriers or by a nearby defect of the other sign. The initial-state part is from the Kohn–Sham core level in the ground state, and the screening part is the rest, which is negative where the electrons screen the hole better than at the reference. The final state is the one that an SCF with a closed shell reached, and there are no satellites, widths or intensities. Few atoms lie beside a dilute defect, so a shift doesn't show that its peak could be seen. A small v is a vacancy.", "lab_check": "This method missed its lab check, whose mark was a mean miss of 25%. On 36 shifts of a host's atom with one or two known bonds changed, r²SCAN's mean miss was 0.63 eV, or 56% of the measured shifts' mean size (59% in HSE06 and 52% in PBEsol). Of the 34 that were measured at 0.3 eV or more, it gave 33 the right sign and 1 almost no shift, but it gave the smaller shift of Si–H in silicon the wrong sign. All are lines of O, C, Si, Ge or As, so no metal's line was checked, and none was measured at a lone defect in a bulk crystal. They are of the same bond at a surface, at an interface or in a film, where its strain, screening and charge differ. Our shift was too large in 13 of the 14 where our defect was charged (mostly O–H), and too small in 15 of the 22 where it was neutral. On 6 shifts between two forms of a guest, mostly in heavily doped or implanted samples, r²SCAN's mean miss was 2.55 eV (89%), with every sign right. Most of that miss is from two shifts in SiO₂ between forms of opposite charge, which it made about 2.5 times too large.", "known_error": "In our tests in r²SCAN, a cell about twice as large moved 35 shifts at 16 charged defects by a mean 0.02 eV (1.5% of their mean size) and at most 0.08, and 12 shifts at 6 neutral ones by a mean 0.04 eV (6%) and at most 0.15, at a deep defect in silicon. A cutoff of 600 eV with harder PAW files for the light elements moved 20 shifts by a mean 0.01 eV (0.7%). Like atoms' core levels in the perfect cells differ by up to 0.04 eV, and mostly by under 0.01, so a shift of under 0.1 eV means little. Searching 61 defects again, with three times the random moves, found a lower state at 7 of their 183 stable charges (4%).", "notes": ["In our tests on a few gas molecules, the frozen core of this PAW file for P made P 2p shifts about 8% larger than all-electron ΔSCF's in PySCF."], "lines": [{"line": "Ga 2p", "atom": "Ga1", "which": "the defect's own Ga", "neighbours_in_r²SCAN": "4 O at 1.78 to 1.90 Å", "Bader_charge_in_r²SCAN_e": 2.01, "against": "the line of Ga_Si(-1) in the same crystal", "shift_eV": {"r²SCAN": 1.35, "HSE06": 1.36, "PBEsol": 1.32}, "agreement_between_methods": "The three methods agree on the sign. They span 0.04 eV, or 3% of their mean size.", "parts_in_r²SCAN_eV": {"initial_state": 1.34, "screening": 0.01}, "alignment_and_images_included_in_r²SCAN_eV": 0.74, "reference_sites_in_r²SCAN": [{"neighbours": "4 O at 1.81 to 1.82 Å", "Bader_charge_e": 2.0}]}, {"line": "P 2p", "atom": "P2", "which": "the defect's own P", "neighbours_in_r²SCAN": "4 O at 1.49 to 1.55 Å", "Bader_charge_in_r²SCAN_e": 3.84, "against": "the line of P_Si(+1) in the same crystal", "shift_eV": {"r²SCAN": -1.43, "HSE06": -1.43, "PBEsol": -1.39}, "agreement_between_methods": "The three methods agree on the sign. They span 0.04 eV, or 3% of their mean size.", "parts_in_r²SCAN_eV": {"initial_state": -1.4, "screening": -0.03}, "alignment_and_images_included_in_r²SCAN_eV": -0.74, "reference_sites_in_r²SCAN": [{"neighbours": "4 O at 1.53 Å", "Bader_charge_e": 3.86}]}, {"line": "O 1s", "atom": "O3", "which": "the O whose bonds the defect changes most, or one of several such, which is on or near a site of its own, 1.5 Å from the nearest part of the defect", "neighbours_in_r²SCAN": "1 P at 1.49 Å and 1 Ga at 1.90 Å", "Bader_charge_in_r²SCAN_e": -1.48, "against": "the line of O in the perfect crystal", "shift_eV": {"r²SCAN": 0.29, "HSE06": 0.31, "PBEsol": 0.28}, "agreement_between_methods": "The three methods agree on the sign. They span 0.03 eV, or 10% of their mean size.", "parts_in_r²SCAN_eV": {"initial_state": 0.51, "screening": -0.22}, "alignment_and_images_included_in_r²SCAN_eV": -0.01, "reference_sites_in_r²SCAN": [{"neighbours": "2 Si at 1.61 to 1.62 Å", "Bader_charge_e": -1.63}]}], "structure_in_r²SCAN": {"shape": "One Ga lies on a 4-fold site of Si, with 4 O at 1.78 to 1.90 Å. One P lies on a 4-fold site of Si, with 4 O at 1.49 to 1.55 Å. Those two atoms are 3.18 Å apart.", "largest_force_eV_per_Å": 0.03, "triplet_above_the_closed_shell_at_this_structure_and_k_point_eV": 6.59, "nearest_and_most_shifted_atoms": {"columns": "atom, x, y and z (Å from the defect's middle), Bader charge (e), and initial-state shift (eV; Ga 2p, O 1s, P 2p and Si 2p) from its own site in the perfect crystal, or for one of the defect's own atoms from its reference", "rows": ["Ga1 1.262 0.176 -0.953 +2.01 +1.34", "P2 -1.261 -0.176 0.954 +3.84 -1.40", "O3 0.114 -0.443 0.435 -1.48 +0.51", "O4 -1.824 -1.468 1.576 -1.60 +1.37", "O5 -2.228 0.295 -0.161 -1.60 +1.41", "O6 -1.273 0.919 2.055 -1.59 +1.41", "O7 2.876 0.426 -0.236 -1.49 -0.97", "O8 0.527 1.726 -1.461 -1.49 -0.94", "O9 1.173 -1.099 -2.213 -1.48 -0.95", "Si10 -0.254 2.070 2.692 +3.26 +0.56", "Si11 -3.710 0.059 -0.870 +3.26 +0.61", "Si12 -2.752 -2.192 2.743 +3.26 +0.59", "Si13 -0.347 2.153 -2.718 +3.25 -0.55", "Si14 2.180 -2.214 -2.729 +3.25 -0.55", "Si15 3.745 -0.205 0.933 +3.25 -0.57", "O16 0.635 2.658 1.495 -1.62 +0.21"]}, "references": {"Ga_Si(-1)": "One Ga lies on a 4-fold site of Si, with 4 O at 1.81 to 1.82 Å.", "P_Si(+1)": "One P lies on a 4-fold site of Si, with 4 O at 1.53 Å."}, "primitive_cell_Å": ["4.9192 0.0000 0.0000", "-2.4596 4.2602 0.0000", "0.0000 0.0000 5.4160"], "supercell_matrix": [[-2, 1, 0], [-2, -3, 0], [2, 1, 2]], "nearest_image_Å": 13}, "run_times": ["r²SCAN relaxation in VASP, with core levels and a triplet's single point, 3 runs (144 atoms): 1,057 to 1,478 s each on 16 vCPUs (AMD EPYC).", "r²SCAN relaxation of the perfect cell in VASP, with core levels (144 atoms): 308 s on 16 vCPUs (AMD EPYC).", "r²SCAN single point in VASP, and its Bader charges in critic2, 4 runs (144 atoms): 293 to 444 s each on 16 vCPUs (AMD EPYC).", "r²SCAN single points without a core hole and with each, in VASP, from a semilocal warm-up, 4 runs (144 atoms): 243 to 715 s each on 16 vCPUs (AMD EPYC).", "HSE06 single point without a core hole, in VASP, from a semilocal warm-up, 4 runs (144 atoms): 638 to 909 s each on 16 vCPUs (AMD EPYC, Intel Xeon).", "HSE06 single point with a core hole, in VASP, from a semilocal warm-up, 6 runs (144 atoms): 598 to 918 s each on 16 vCPUs (AMD EPYC, Intel Xeon).", "PBEsol single points without a core hole and with each, in VASP, from a semilocal warm-up, 4 runs (144 atoms): 163 to 544 s each on 16 vCPUs (AMD EPYC, Intel Xeon).", "PBEsol single point without a core hole, in VASP, from a semilocal warm-up (144 atoms): 79 s on 16 vCPUs (Intel Xeon)."]}